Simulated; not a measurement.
{"formula": "AgGaSn3", "space_group": "C2/m", "property": "orbital make-up of the electronic states", "method": {"name": "r²SCAN, with Löwdin's projections of the states", "program": "our DFT code", "known_error": "In our tests on 61 crystals, our DFT code and VASP agreed within 0.05 eV on a centre and 1 point on a share nine times in ten, but another choice of orbitals often changes a share by 10 to 60% of itself, and typically moves a centre by 0.1 eV, or by 0.3 for an early metal's d and 0.7 for a metal's p."}, "notes": ["Our DFT code projects the states on free atoms' orbitals, made orthogonal by Löwdin's method, and our own script averages over energy, so counts and shares are approximate.", "A shell's centre is the mean energy of the middle 80% of its filled states, over all its element's atoms, and its marks are the means around their 10% and 90% points. Its count includes its share of the bonds, so a formally empty shell has one too.", "Energies are from the Fermi level, and states are counted down to −12 eV, or −17 for Ga 4s, Ga 4p, Sn 5s and Sn 5p. A shell may have gaps between its marks, so its centre is a mean and needn't be a level. Weight in a distant band can pull a mark far out, and the centre too.", "Densities of states are of both spins, and are converged to about 5%, except beside narrow peaks and in dips. Those at the Fermi level are averaged over about 0.1 eV, so beside a steep edge they take in its tail.", "The rest of the states lies in shells that aren't named, such as most elements' outer s, or in no orbital, as between the atoms. Most metals' empty p shells aren't projected on, so their neighbours' counts and shares take in part of that weight.", "These states are calculated without spin–orbit coupling, which would split Sn 5p.", "The remaining notes are on the crystal's structure and ground state.", "r²SCAN puts grey tin, the reference for Sn, about 0.1 eV per atom too far below white tin, the metal (against the real difference in Mehl et al., arXiv:2010.07168). So a metal's formation energy can be about 0.1 eV too high for each Sn atom, as our fit to measured intermetallics also finds, with a wide scatter. That changes its energy above the hull only where elemental Sn is a competing phase."], "values": {"filled_shells": {"Ag 4d": {"electrons_per_atom": 9.7, "centre_eV": -5.41, "lower_mark_eV": -6.4, "upper_mark_eV": -4.3}, "Ga 4s": {"electrons_per_atom": 1.3, "centre_eV": -5.93, "lower_mark_eV": -9.6, "upper_mark_eV": -1.6}, "Ga 4p": {"electrons_per_atom": 2.0, "centre_eV": -3.83, "lower_mark_eV": -8.9, "upper_mark_eV": -0.6}, "Sn 5s": {"electrons_per_atom": 1.6, "centre_eV": -6.85, "lower_mark_eV": -9.9, "upper_mark_eV": -2.1}, "Sn 5p": {"electrons_per_atom": 2.5, "centre_eV": -3.09, "lower_mark_eV": -7.7, "upper_mark_eV": -0.6}}, "states_at_the_fermi_level_per_eV_per_atom": 0.35, "mean_states_per_eV_per_atom_in_ranges_from_the_fermi_level": {"−1.5 to 0 eV": 0.44, "−0.3 to 0 eV": 0.35, "0 to 0.3 eV": 0.33, "0 to 1.5 eV": 0.42}, "shares_at_the_fermi_level_percent": {"Sn 5p": 56, "Ga 4p": 17, "Sn 5s": 13, "Ag 4d": 4, "Ga 4s": 4, "the rest": 5}, "states_at_the_fermi_level_per_eV_per_atom_of_its_element": {"Ag 4d": 0.079, "Ga 4s": 0.078, "Ga 4p": 0.29, "Sn 5s": 0.076, "Sn 5p": 0.33}}, "structure": {"cell": {"a": 9.748, "b": 9.54, "c": 6.632, "beta": 123.88}, "sites": [["Ag", "4i", 0.2213, 0, 0.3341], ["Ga", "4i", 0.4636, 0, 0.2592], ["Sn", "4i", 0.1201, 0, 0.8279], ["Sn", "8j", 0.1723, 0.2992, 0.2284]], "relaxed_in": "r²SCAN", "starting_structure": "a calculated one from the Alexandria database"}, "ground_state": {"method": "r²SCAN", "program": "our DFT code", "energy_above_hull_meV_per_atom": 179, "magnetic_order": "none"}, "notes_on_the_results": {"notes": ["Within 1.5 eV of the Fermi level the density of states, per eV and atom and averaged over about 0.1 eV, is highest (0.51) at −1.20 eV. Within 1.5 eV of the Fermi level it is lowest (0.30) at +0.25 eV."]}, "run_times": {"this_property": ["Our DFT code, r²SCAN single point with density of states (10 atoms, 252 k-points, 1,452-point k-mesh for the density of states): 41 s on 16 vCPUs (AMD EPYC)."]}}